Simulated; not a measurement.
{"formula": "K2Ge3Te5", "space_group": "C2/m", "property": "spin–orbit splittings at the band edges", "method": {"name": "r²SCAN with spin–orbit coupling", "program": "dft", "known_error": "In our tests on 11 semiconductors with no atom heavier than tellurium, r²SCAN's split-off energies were typically 5% under the measured ones (in Carrier and Wei, arXiv:cond-mat/0403409), while its gaps are usually too narrow, and its spin splittings have had only one test against measurement (Sakano et al., arXiv:1205.3005)."}, "notes": ["The bands, and so the gap, were made self-consistent with spin–orbit coupling, with no atom moved.", "The crystal has an inversion, which with time reversal keeps every level twofold, so no band's spins are split.", "Coordinates of k are in the reciprocal axes of the conventional cell."], "caution": "The crystal's structure or ground state is in some doubt; see the notes after the results.", "values": {"r²SCAN_gap_without_the_coupling_eV": 0.14, "r²SCAN_gap_with_the_coupling_eV": 0.14, "valence_top_at": "near k = (0.15, 0.08, −0.44)", "conduction_bottom_at": "near k = (0.21, 0, −0.29)", "valence_spin_splitting_meV": 0, "valence_spin_splitting_coefficient_α_eV_Å": 0, "conduction_spin_splitting_meV": 0, "conduction_spin_splitting_coefficient_α_eV_Å": 0}, "structure": {"cell": {"a": 16.181, "b": 4.276, "c": 11.23, "beta": 121.2}, "sites": [["K", "4i", 0.1748, 0, 0.748], ["Ge", "2a", 0, 0, 0], ["Ge", "4i", 0.4415, 0, 0.688], ["Te", "2d", 0, 0.5, 0.5], ["Te", "4i", 0.1598, 0, 0.2975], ["Te", "4i", 0.4, 0, 0.0616]], "relaxed_in": "r²SCAN+rVV10", "starting_structure": "a calculated one from the Alexandria database"}, "ground_state": {"method": "r²SCAN+rVV10", "program": "dft", "energy_above_hull_meV_per_atom": 45, "magnetic_order": "none"}, "notes_on_the_results": {"notes": ["Without the coupling, neither edge is a threefold level that lies clear of the other bands, so no split-off energy is given.", "The remaining notes are on the crystal's structure and ground state.", "In r²SCAN+rVV10, a gap as narrow as this crystal's is often half the real one, or less."]}, "run_times": {"this_property": ["r²SCAN single point, 2 runs (10 atoms): 11 s (36 k-points) and 25 s (135 k-points) on 4 vCPUs (Intel Xeon).", "r²SCAN single point with band energies, 3 runs (10 atoms, 81 k-points): from 5 s (bands at 45 k-points) to 18 s (bands at 133 k-points) on 16 vCPUs, summing to 35 s.", "r²SCAN single point with band energies (10 atoms, 81 k-points, bands at 10 k-points): 26 s on 4 vCPUs (Intel Xeon).", "r²SCAN+SOC single point with band energies (10 atoms, 54 k-points, with a search for the band edges over many further k-points): 26 s on 16 vCPUs (Intel Xeon).", "Together these used 20 vCPU-minutes."]}}